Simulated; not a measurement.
{"formula": "Sc3S4", "space_group": "I4/mmm", "property": "Bader charges", "method": {"name": "r²SCAN, with Bader's analysis of the density", "program": "our DFT code", "known_error": "In our tests on over 100 crystals, our DFT code's and VASP's mean charges of an element differed by 0.01 e in the median, and by about 0.3 e at most, in perchlorates, where our DFT code's match a calculation with all the electrons."}, "notes": ["Sites are numbered by element in the order of the structure's list, and are given only where an element's atoms differ by 0.05 e or more.", "A Bader charge is not an oxidation state: in a salt it's usually smaller, and in an alloy it also counts how the atoms share the space.", "Our own script averages the atoms' charges, and gives any maximum of the density on a bond between two like atoms of a non-metal or metalloid to those atoms.", "Electrons between the atoms, as in an electride, count as an atom's unless the density has a maximum there."], "values": {"mean_charges_e": {"Sc": 1.79, "S": -1.34}, "charges_of_unlike_sites_e": {"S1": -1.3, "S2": -1.39}, "mean_basin_volumes_Å3": {"Sc": 10.2, "S": 26.8}}, "structure": {"cell": {"a": 5.183, "c": 10.257}, "sites": [["Sc", "2a", 0, 0, 0], ["Sc", "4d", 0, 0.5, 0.25], ["S", "4c", 0, 0.5, 0], ["S", "4e", 0, 0, 0.25]], "relaxed_in": "r²SCAN", "starting_structure": "a calculated one, made by putting other elements into a structure from the Materials Project or the Crystallography Open Database and relaxing it with the learned potential PET-OMat"}, "ground_state": {"method": "r²SCAN", "program": "our DFT code", "energy_above_hull_meV_per_atom": 49, "magnetic_order": "none"}, "notes_on_the_results": {"notes": ["The remaining notes are on the crystal's structure and ground state.", "The crystal lies 49 meV per atom above another structure of this formula, one built by analogy with a form of Sc₃Se₂S₂, in space group C2/m."]}, "run_times": {"this_property": ["Our DFT code, r²SCAN single point with Bader charges (7 atoms, 800 k-points): 10 s on 4 vCPUs (AMD EPYC)."]}}